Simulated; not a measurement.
{"formula": "Hg3Se2Br2", "space_group": "C2/m", "property": "relaxed structure and ground state", "method": {"name": "r²SCAN", "program": "VASP 6.6.1", "in_general": "The crystal is relaxed with density functional theory in VASP, a plane-wave PAW code, using r²SCAN, a meta-GGA functional, with spin. DFT starts from a learned potential's guess (PET-MAD or PET-OMat) where that lies near the starting structure, and from the starting structure too where the guess goes far. A few collinear magnetic orders are tried wherever a moment survives, and the relaxation keeps the starting symmetry unless such an order lowers it. All this is at 0 K, for perfectly ordered crystals, without zero-point energy, spin–orbit coupling, a Hubbard U or long-range dispersion forces. VASP gives the energies, forces and stresses, and our own optimiser moves the atoms and the cell, with the stress corrected for the finite cutoff."}, "structure": {"cell": {"a": 17.921, "b": 9.53, "c": 9.902, "beta": 90.61}, "sites": [["Hg", "4e", 0.25, 0.25, 0], ["Hg", "4g", 0, 0.2351, 0], ["Hg", "4i", 0.2304, 0, 0.2842], ["Hg", "4i", 0.4757, 0, 0.7302], ["Hg", "8j", 0.1229, 0.2255, 0.7044], ["Se", "8j", 0.0171, 0.2363, 0.2535], ["Se", "8j", 0.2366, 0.2626, 0.2539], ["Br", "4i", 0.1216, 0, 0.5086], ["Br", "4i", 0.1267, 0, 0.9769], ["Br", "4i", 0.3787, 0, 0.4731], ["Br", "4i", 0.3762, 0, 0.0178]], "relaxed_in": "r²SCAN", "starting_structure": "a measured one from the Crystallography Open Database", "before_relaxation": {"space_group": "C2/m", "cell": {"a": 17.529, "b": 9.408, "c": 9.775, "beta": 90.49}, "sites": [["Hg", "4e", 0.25, 0.25, 0], ["Hg", "4g", 0, 0.2354, 0], ["Hg", "4i", 0.227, 0, 0.2855], ["Hg", "4i", 0.4751, 0, 0.7295], ["Hg", "8j", 0.124, 0.2236, 0.7012], ["Se", "8j", 0.0182, 0.2355, 0.2549], ["Se", "8j", 0.2347, 0.264, 0.254], ["Br", "4i", 0.1176, 0, 0.51], ["Br", "4i", 0.1259, 0, 0.9776], ["Br", "4i", 0.3757, 0, 0.4783], ["Br", "4i", 0.3769, 0, 0.025]]}}, "values": {"volume_Å3_per_atom": 30.2, "density_g_per_cm3": 7.22, "formation_energy_eV_per_atom": -0.459, "cohesive_energy_eV_per_atom": 1.75, "band_gap_eV": 1.82, "least_direct_gap_eV": 1.93, "magnetic_order": "none"}, "measured": ["Measured at an unlisted temperature: a = 17.529 Å, b = 9.408 Å, c = 9.775 Å and β = 90.49° (Journal of Alloys and Compounds 365, 121, 2004; COD 1532891). The relaxed volume is 4.9% larger. In the measured cell, the relaxed fractional coordinates put every atom within 0.08 Å of its measured place."], "notes_on_the_results": {"notes": ["Relaxed Hg₃Se₂Br₂: space group C2/m, 28 atoms in the primitive cell, 30.20 Å³ per atom, 7.22 g/cm³", "Neighbours: Hg1, Hg2 and Hg4 have 2 Se at 2.52 to 2.53 Å (171 to 180° apart) and 4 Br at 3.07 to 3.62 Å. Hg3 and Hg5 have 2 Se at 2.52 to 2.55 Å (161 to 165° apart), 4 Br at 2.89 to 3.80 Å and 4 Hg at 3.68 to 3.72 Å. Se1 and Se2 have 3 Hg at 2.52 to 2.55 Å. Br1 has 3 Hg (2 at 2.89 and 1 at 2.97 Å). Br2 has 7 Hg at 3.20 to 3.55 Å. Br3 has 5 Hg at 3.07 to 3.31 Å. Br4 has 9 Hg at 3.29 to 3.80 Å.", "Formation energy: −0.459 eV per atom, from solid Hg (space group R-3m), trigonal Se (space group P3_121) and solid Br₂ (space group Cmce).", "Magnetism: no moments survive from a start with parallel spins.", "Band gap (r²SCAN): 1.82 eV, indirect, from the zone-boundary point k = (1, 0, 0) to Γ. The least direct gap is 1.93 eV, at Γ. Here k is in the reciprocal axes of the conventional cell."]}, "run_times": {"this_calculation": ["VASP, r²SCAN single point (28 atoms, 6 k-points, spin-polarised, light settings): 7.3 min on 16 vCPUs (AMD EPYC).", "The learned potential PET-OMat, finite-difference Hessian to precondition DFT's relaxation, 2 runs (28 atoms): 8 to 12 s each on 4 vCPUs (AMD EPYC).", "VASP, r²SCAN relaxation (28 atoms, 6 k-points, 5 steps): 18 min on 16 vCPUs (AMD EPYC).", "VASP, r²SCAN relaxation (28 atoms, 36 k-points, 3 steps): 19 min on 32 vCPUs (AMD EPYC).", "VASP, r²SCAN single point with band energies (28 atoms, 18 k-points, bands at 60 k-points): 46 min on 16 vCPUs (AMD EPYC).", "Together these used 29 vCPU-hours."]}}